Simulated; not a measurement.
{"formula": "Tl2NpI4Br2", "space_group": "C2/m", "property": "magnetic ground state among collinear orders", "method": {"name": "r²SCAN+U (U = 1 eV on Np)", "program": "dft", "known_error": "Our tests don't give its error for the magnetic order of a compound of Np or Pu, and it can choose the wrong order, or give one to a crystal that really has none."}, "notes": ["The moments are spins alone, and a site's is that within a sphere whose radius is about 0.4 of its atom's shortest bond.", "The values with spin–orbit coupling rest on a further run, with no atom moved and the spins started along c. All the others leave it out. A small change in an actinide's spin doesn't show that the coupling matters little.", "The moments on neptunium are the spins alone, without the orbital moment, which opposes the spin and is usually as large or larger. The real moments on neptunium, and their order, may be quite different, or they may vanish."], "caution": "Some of these results are doubtful; see the notes after them.", "structure": {"cell": {"a": 13.547, "b": 8.287, "c": 8.238, "beta": 125.72}, "sites": [["Tl", "4i", 0.2375, 0, 0.7218], ["Np", "2a", 0, 0, 0], ["I", "8j", 0.0514, 0.2538, 0.3024], ["Br", "4i", 0.2405, 0, 0.1429]], "relaxed_in": "r²SCAN+U (U = 1 eV on Np)", "starting_structure": "a calculated one from the Alexandria database"}, "values": {"magnetic_order": "antiferromagnetic", "kind_of_order_is_decided_in_this_method": true, "net_moment_μB_per_formula_unit": 0.0, "site_moments_μB": {"Np": [3.04, -3.04], "I": [0.04, -0.04], "Br": [0.04, -0.04]}, "with_spin_orbit": {"sizes_of_spin_moments_μB": {"Np": 2.89}}, "without_it_on_the_same_k_points": {"sizes_of_spin_moments_μB": {"Np": 3.04}}, "list_of_orders": [{"order": "the ground state's order (spins opposed in half of the Np–Np pairs at 7.94 Å and half at 8.11 Å)", "energy_meV_per_magnetic_atom": -0.8}, {"order": "spins opposed in none of the Np–Np pairs at 7.94 Å and all at 8.11 Å", "energy_meV_per_magnetic_atom": -0.1}, {"order": "parallel spins", "energy_meV_per_magnetic_atom": 0}, {"order": "spins opposed in all of the Np–Np pairs at 7.94 Å and all at 8.11 Å", "energy_meV_per_magnetic_atom": 0.1}]}, "ground_state": {"method": "r²SCAN+U", "program": "dft", "energy_above_hull_meV_per_atom": 38}, "notes_on_the_results": {"notes": ["By their coarse meshes of k-points, the list's energies can be several meV off.", "Spins are opposed in half of the Np–Np pairs at 7.94 Å and in half at 8.11 Å. The spins form alternating (1 1 −1) layers, 5.8 Å apart. With its spins parallel, the net moment is 3.00 μB per formula unit, which counts the spin outside the spheres too. The spins lie 7.9 Å or more apart and hardly couple, so they would be paramagnetic at all but the lowest temperatures.", "This is the lowest state found from five collinear starts. The list's distances and energies, per Np, are from rougher runs with fewer k-points, on the structure relaxed from parallel spins. With the full k-points, and relaxed only where that promised a gain, this state lies 0.7 meV per Np below parallel spins. Relaxing this order promised next to no gain, so its structure is the one to which the parallel start relaxed. The list leaves out further states, from +0.4 up.", "The electrons with a U may settle in several states, and this is the lowest that a search found in this cell."]}}